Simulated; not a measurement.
{"formula": "Hf2AuIn", "space_group": "P4/mmm", "property": "orbital make-up of the electronic states", "method": {"name": "r²SCAN, with Löwdin's projections of the states", "program": "our DFT code", "known_error": "In our tests on 61 crystals, our DFT code and VASP agreed within 0.05 eV on a centre and 1 point on a share nine times in ten, but another choice of orbitals often changes a share by 10 to 60% of itself, and typically moves a centre by 0.1 eV, or by 0.3 for an early metal's d and 0.7 for a metal's p."}, "notes": ["Our DFT code projects the states on free atoms' orbitals, made orthogonal by Löwdin's method, and our own script averages over energy, so counts and shares are approximate.", "A shell's centre is the mean energy of the middle 80% of its filled states, over all its element's atoms, and its marks are the means around their 10% and 90% points. Its count includes its share of the bonds, so a formally empty shell has one too.", "Energies are from the Fermi level, and states are counted down to −12 eV, or −17 for Hf 5d, In 5s and In 5p. A shell may have gaps between its marks, so its centre is a mean and needn't be a level. Weight in a distant band can pull a mark far out, and the centre too.", "Densities of states are of both spins, and are converged to about 5%, except beside narrow peaks and in dips. Those at the Fermi level are averaged over about 0.1 eV, so beside a steep edge they take in its tail.", "The rest of the states lies in shells that aren't named, such as most elements' outer s, or in no orbital, as between the atoms. Most metals' empty p shells aren't projected on, so their neighbours' counts and shares take in part of that weight.", "These states are calculated without spin–orbit coupling, which would split Au 5d, Hf 5d and In 5p."], "structure": {"cell": {"a": 3.101, "c": 8.393}, "sites": [["Hf", "2g", 0, 0, 0.2348], ["Au", "1c", 0.5, 0.5, 0], ["In", "1d", 0.5, 0.5, 0.5]], "relaxed_in": "r²SCAN", "starting_structure": "a calculated one from the Alexandria database"}, "values": {"filled_shells": {"Hf 5d": {"electrons_per_atom": 3.1, "centre_eV": -2.13, "lower_mark_eV": -6.0, "upper_mark_eV": -0.3}, "Au 5d": {"electrons_per_atom": 9.5, "centre_eV": -5.41, "lower_mark_eV": -6.4, "upper_mark_eV": -3.7}, "In 5s": {"electrons_per_atom": 1.0, "centre_eV": -6.38, "lower_mark_eV": -9.0, "upper_mark_eV": -2.9}, "In 5p": {"electrons_per_atom": 2.4, "centre_eV": -3.19, "lower_mark_eV": -7.2, "upper_mark_eV": -0.9}}, "states_at_the_fermi_level_per_eV_per_atom": 0.65, "mean_states_per_eV_per_atom_in_ranges_from_the_fermi_level": {"−1.5 to 0 eV": 0.72, "−0.3 to 0 eV": 0.56, "0 to 0.3 eV": 0.77, "0 to 1.5 eV": 0.6}, "shares_at_the_fermi_level_percent": {"Hf 5d": 77, "In 5p": 7, "Au 5d": 5, "In 5s": 1, "the rest": 11}, "states_at_the_fermi_level_per_eV_per_atom_of_its_element": {"Hf 5d": 1.01, "Au 5d": 0.13, "In 5s": 0.015, "In 5p": 0.18}}, "ground_state": {"method": "r²SCAN", "program": "our DFT code", "energy_above_hull_meV_per_atom": 69, "magnetic_order": "none"}, "notes_on_the_results": {"notes": ["Within 1.5 eV of the Fermi level the density of states, per eV and atom and averaged over about 0.1 eV, is highest (1.01) at −0.75 eV. It stays above half of that from −1.33 to +1.28 eV. Within 1.5 eV of the Fermi level it is lowest (0.37) at the upper end of that range."]}, "run_times": {"this_property": ["Our DFT code, r²SCAN single point with density of states (4 atoms, 605 k-points, 3,528-point k-mesh for the density of states): 27 s on 4 vCPUs (AMD EPYC)."]}}